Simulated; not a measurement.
{"formula": "SrIrAl5", "space_group": "P4/mmm", "property": "optical response and colour of a metal", "method": {"name": "r²SCAN", "program": "dft", "known_error": "In our tests on 21 metals, its reflectance near 633 nm missed the measured one by 4 percentage points in the median, but by 19 to 28 in copper, TiN and AuAl₂, and in an earlier test by 38 in VN."}, "notes": ["The spectrum is that of independent particles, without local fields or spin–orbit coupling. The free electrons' damping isn't calculated, but taken as 0.1 eV. The transitions between bands are smeared by 0.1 eV, and their lifetimes, which would smooth peaks and dips, are left out.", "A reflectance is a flat surface's at normal incidence, and the colour is that of its mirror reflection in daylight. They and ε are means over polarisations. The film is free-standing and has that mean ε, and the sunlight is AM1.5G. The sphere is far smaller than the wavelength, and a value for a range is a mean over photon energy. The dip is the lowest clear local minimum from 390 to 750 nm, and its place is only rough.", "The lowest plasmon is taken as the first energy at which ε₁ rises through zero with an ε₂ under 2, or under 5 if that zero is sharp. The strongest peak of energy loss can lie far higher. Over 8 eV ε₁ often grazes zero, so the plasmon can be many eV wide, and another zero could have counted. Its energy hasn't been tested against measurement."], "structure": {"cell": {"a": 4.376, "c": 7.061}, "sites": [["Sr", "1a", 0, 0, 0], ["Ir", "1b", 0, 0, 0.5], ["Al", "1c", 0.5, 0.5, 0], ["Al", "4i", 0, 0.5, 0.3127]], "relaxed_in": "r²SCAN", "starting_structure": "a calculated one from the Alexandria database"}, "values": {"unscreened_plasma_energy_of_free_electrons_eV": 4.54, "least_unscreened_plasma_energy_over_polarisations_eV": 3.51, "polarisation_of_plasmon_and_onset": "across c", "lowest_plasmon_eV": 15.08, "interband_onset_eV": null, "reflectance_percent": {"450 nm": 53, "550 nm": 57, "633 nm": 58, "650 nm": 57}, "permittivity_at_633_nm": {"ε1": -3.7, "ε2": 24}, "dip_in_reflectance": {"wavelength_nm": 480, "reflectance_percent": 48}, "interband_ε2": {"0.5 eV": 31, "0.75 eV": 29, "1 eV": 26, "1.25 eV": 27, "1.5 eV": 24, "2 eV": 22, "3 eV": 13, "5 eV": 11}, "plasmonic_quality_−ε1/ε2_at_633_nm": 0.16, "colour_CIELAB": {"L*": 80, "a*": 2, "b*": 5, "C*": 5}, "sunlight_absorbed_by_an_opaque_piece_percent": 42, "daylight_through_a_10_nm_film_percent": 25, "width_of_hyperbolic_range_eV": 0.0, "absorption_of_a_small_sphere_in_water_um2_per_um3": {"400 to 700 nm": 17, "700 to 1350 nm": 5.5}, "mean_interband_ε2_from_800_to_2500_nm": 27}, "ground_state": {"method": "r²SCAN", "program": "dft", "energy_above_hull_meV_per_atom": 141, "magnetic_order": "none"}, "notes_on_the_results": {"notes": ["The free electrons' plasma energy is 4.54 eV (5.0 across c and 3.5 along c). The plasmon is given for light polarised across c, where the crystal conducts best. That polarisation's ε₁ first rises through zero at 1.77 eV, but with an ε₂ of 18 that is too damped to count as a plasmon. The lowest zero that is sharp, or has little loss, is the plasmon at 15.08 eV.", "Up to 8 eV, the mean ε₂ of the transitions between bands has local peaks of 31 at 0.6 eV and 11 at 5.1 eV. For light polarised across c, the ε₂ of the transitions between bands is already over 1 at 0.3 eV, the lowest energy that is looked at, so no onset is given. A clear window, in which it stays under 1 just above the plasmon, is looked for only where the plasmon lies under 5 eV.", "At 633 nm, by axis, ε is −0.01 + 20i across c and −11 + 31i along c. Depending on the polarisation, it reflects 54% across c and 67% along c, a contrast of 14 points by the unrounded values.", "The absorption of a small sphere of it in water has no strong, clear peak between 0.5 and 5 eV, but rises to 49 μm² per μm³ by 5 eV. The sphere's plasmon needs ε₁ near −3.5 and a small ε₂.", "From 3.81 eV to 5.04 eV, ε₁ is negative for one polarisation and positive for another, and that is the widest of several such stretches. But to count as hyperbolic it has to be larger in size than ε₂ in both, and no such range is 0.05 eV wide. Within that stretch it comes nearest at 4.32 eV, where ε is 2.4 + 8.1i across c and −2.5 + 7.1i along c."]}, "run_times": {"this_property": ["r²SCAN single point with independent-particle optics (7 atoms, 432 k-points, 73 bands, k·p interpolation between the k-points): 64 s on 4 vCPUs (Intel Xeon)."]}}